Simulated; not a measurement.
{"formula": "Ba8Au2Si", "space_group": "Cm", "property": "electric field gradients and quadrupole couplings", "method": {"name": "r²SCAN", "program": "dft", "known_error": "These runs use the DFT code's usual PAW data, as the ground state did."}, "notes": ["The gradients are for atoms at rest. Vzz is the tensor's principal value of largest size. A coupling is the size of eQVzz/h, for the isotope's tabulated quadrupole moment Q (Stone, IAEA, INDC(NDS)-0833, 2021). A site's number counts its element's sites in the structure's order.", "Spin–orbit coupling is left out, which can move the gradients at and beside Au. In our tests it moved some heavy elements' by next to nothing, and Bi's in Bi₂Se₃ by over half.", "The gradients are those of the magnetic state, whose order, uneven filling of the orbitals or slight distortion can give a site a gradient or an asymmetry that the structure's symmetry forbids. Where it makes a site's atoms differ, the largest is given. An NQR line leaves out the hyperfine field of that order, which would split it."], "caution": "Some of these results are doubtful; see the notes after them.", "values": {"sites": {"Ba1": {"Vzz_1e21_V_per_m2": 2.15, "asymmetry": 0.93, "isotope": "137Ba", "quadrupole_coupling_size_MHz": 12.3, "highest_NQR_line_MHz": 6.96}, "Ba2": {"Vzz_1e21_V_per_m2": 5.26, "asymmetry": 0.23, "isotope": "137Ba", "quadrupole_coupling_size_MHz": 30.0, "highest_NQR_line_MHz": 15.2}, "Ba3": {"Vzz_1e21_V_per_m2": -12.0, "asymmetry": 0.21, "isotope": "137Ba", "quadrupole_coupling_size_MHz": 68.5, "highest_NQR_line_MHz": 34.5}, "Ba4": {"Vzz_1e21_V_per_m2": -6.92, "asymmetry": 0.72, "isotope": "137Ba", "quadrupole_coupling_size_MHz": 39.5, "highest_NQR_line_MHz": 21.4}, "Ba5": {"Vzz_1e21_V_per_m2": -9.68, "asymmetry": 0.33, "isotope": "137Ba", "quadrupole_coupling_size_MHz": 55.2, "highest_NQR_line_MHz": 28.1}, "Au": {"Vzz_1e21_V_per_m2": -17.6, "asymmetry": 0.44, "Vzz_axis": "at 72° to its shortest bond (to Ba)", "isotope": "197Au", "quadrupole_coupling_size_MHz": 233, "highest_NQR_line_MHz": 120}, "Si": {"Vzz_1e21_V_per_m2": 1.31, "asymmetry": 0.2}}}, "structure": {"cell": {"a": 9.881, "b": 14.099, "c": 7.864, "beta": 108.24}, "sites": [["Ba", "2a", 0, 0, 0], ["Ba", "2a", 0.2955, 0, 0.5866], ["Ba", "4b", 0.1427, 0.3134, 0.7672], ["Ba", "4b", 0.3498, 0.3651, 0.3875], ["Ba", "4b", 0.4355, 0.1415, 0.1423], ["Au", "4b", 0.1503, 0.177, 0.2995], ["Si", "2a", 0.6605, 0, 0.0297]], "relaxed_in": "r²SCAN", "starting_structure": "a calculated one from the Alexandria database"}, "ground_state": {"method": "r²SCAN", "program": "dft", "energy_above_hull_meV_per_atom": 91, "magnetic_order": "antiferromagnetic", "kind_of_order_is_decided_in_this_method": false}, "notes_on_the_results": {"notes": ["By Löwdin's projections in the DFT code, Au's d orbitals hold 9.70 electrons, and dxy + dx²−y² − (dxz + dyz)/2 − dz² is −0.02, with z along the axis of Vzz. These counts move charge from anions to cations, so they compare only between sites with like neighbours, and to about 0.03 electron. A positive imbalance makes Vzz more positive, but uneven p orbitals, which aren't counted, often outweigh it.", "The gradient at Au is less sure than the known error says. Those of linear gold(I) were 11 to 38% too small, and those of square-planar gold(III) up to 1.9 mm/s off, most of all where the measured one is near zero.", "At Ba1, Ba2, Ba3, Ba4, Ba5 and Si, a coarser mesh of k-points may change the gradient by up to a quarter, or by 0.04 × 10²¹ V/m² where it is small.", "Where the asymmetry is near 1, Vzz's sign and axis say little.", "The remaining notes are on the crystal's structure and ground state.", "The magnetic order is undecided, since the lowest states are too close to rank with confidence. Only some starts reach its moments, and DFT often gives such a metal moments that the real one lacks, so this one's may not be real."]}, "run_times": {"this_property": ["r²SCAN single point with electric field gradients (22 atoms, 189 k-points, spin-polarised): 11 min on 16 vCPUs (Intel Xeon).", "r²SCAN single point with electric field gradients on a coarser k-mesh as a check (22 atoms, 96 k-points, spin-polarised): 3.3 min on 16 vCPUs (Intel Xeon).", "r²SCAN single point (22 atoms, 100 k-points, spin-polarised): 42 min on 16 vCPUs (Intel Xeon).", "Together these used 15 vCPU-hours."]}}